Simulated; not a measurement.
{"formula": "Gd3Cu3Sb4", "space_group": "I-43d", "property": "infrared spectrum", "method": {"name": "r²SCAN, from the harmonic vibrations at Γ and the Born charges, with those charges from Berry phases, and with the electronic permittivity in PBEsol", "program": "dft", "known_error": "In our tests of r²SCAN on 200 measured infrared and Raman lines of 41 crystals, half of the frequencies were within 1.6% and nine in ten within 7%, soft ones worst, but no intensity was compared with a measurement; none of those tests was on a magnet."}, "notes": ["By symmetry, the optical modes are A1 + 4E, seen in Raman spectra alone; 8T2, seen in both Raman and infrared spectra; and 3A2 + 7T1, seen in neither.", "Only a few kinds of bond are examined in naming a mode's motion, so it may also stretch others.", "The magnetic order has less symmetry than the atoms, and the modes are averaged over its domains, so any splitting that it causes is left out.", "The lines are at their harmonic, transverse frequencies. Stability away from Γ wasn't calculated. Intensities are areas, averaged over directions and for a mole of the formula as it's written. A relative one has the largest as 100, and is null where symmetry forbids the line. Only the main shares of the kinetic energy are given.", "The values leave out spin–orbit coupling.", "The remaining notes are on the crystal's structure and ground state.", "r²SCAN can choose the wrong magnetic order, or give one to a crystal that really has none."], "caution": "Some of these results are doubtful; see the notes after them.", "structure": {"cell": {"a": 9.616}, "sites": [["Gd", "12a", 0.375, 0, 0.25], ["Cu", "12b", 0.875, 0, 0.25], ["Sb", "16c", 0.0784, 0.0784, 0.0784]], "relaxed_in": "r²SCAN", "starting_structure": "a calculated one from the Materials Project"}, "values": {"infrared_active_lines": 8, "strongest_line_cm-1": null}, "ground_state": {"method": "r²SCAN", "program": "dft", "energy_above_hull_meV_per_atom": 0, "magnetic_order": "ferrimagnetic", "kind_of_order_is_decided_in_this_method": false}, "notes_on_the_results": {"notes": ["Those differ slightly, which adds to the error of any difference between the runs, and can by itself fail a check.", "HSE06 gave no electronic permittivity. The response to a field didn't converge with the k-points of our usual mesh, and no finer one was run. So PBEsol stood in for HSE06. In our tests PBEsol+U's value was 8 to 34% above HSE06's in seven magnets, and 81% in one with a narrow gap, so it doesn't compare well with another crystal's in HSE06. In PBEsol the least direct gap is only 0.21 eV, under our limit of 0.3 eV, below which the response to a field may not be converged. So the spectrum's numbers are only as calculated, and none but the number of lines counts as a value.", "The Born charges, as means over directions and each element's atoms, are 3.50 for Gd, −0.59 for Cu and −2.19 for Sb. A line's dipole needn't follow from the mean Born charges, since their principal values run from −0.77 to −0.22 for Cu. A flat surface's strongest phonon polariton, at which the permittivity is −1, lies at 135 cm⁻¹.", "The remaining notes are on the crystal's structure and ground state.", "The magnetic order is undecided, since the lowest states are too close to rank with confidence.", "The ground state's band edges weren't searched for again with spin–orbit coupling, so its gap with that may be too wide.", "In r²SCAN, a gap as narrow as this crystal's is often half the real one, or less."]}, "run_times": {"this_property": ["r²SCAN finite-difference Γ-point phonons with their ground state (20 atoms, 5×5×5 k-mesh, spin-polarised): 22 min on 16 vCPUs (AMD EPYC).", "r²SCAN single point with Berry-phase polarisation, 17 runs (20 atoms, 5×5×5 k-mesh, spin-polarised): 47 s to 3.7 min each on 16 vCPUs, summing to 33 min.", "HSE06 single point (20 atoms, 3×3×3 k-mesh, spin-polarised): 3.0 min on 16 vCPUs (Intel Xeon).", "HSE06 DFPT permittivity and Born charges with their ground state, with its SCF unconverged (20 atoms, 3×3×3 k-mesh, spin-polarised): 4.6 min on 32 vCPUs (Intel Xeon).", "HSE06 DFPT permittivity and Born charges with their ground state (20 atoms, 3×3×3 k-mesh, spin-polarised): 1.8 h on 32 vCPUs (Intel Xeon).", "PBEsol single point, 2 runs (20 atoms, spin-polarised): 23 s (3×3×3 k-mesh) and 41 s (5×5×5 k-mesh) on 4 vCPUs (AMD EPYC).", "PBEsol single point with band energies, 3 runs (20 atoms, 5×5×5 k-mesh, spin-polarised): from 46 s (bands at 14 k-points) to 64 s (bands at 65 k-points) on 16 vCPUs (Intel Xeon), summing to 2.7 min.", "PBEsol DFPT permittivity and Born charges with their ground state, with its SCF unconverged (20 atoms, 5×5×5 k-mesh, spin-polarised): 15 min on 32 vCPUs (Intel Xeon).", "PBEsol DFPT permittivity and Born charges with their ground state (20 atoms, 5×5×5 k-mesh, 10×10×10 k-mesh for the field's response in a reduced basis, spin-polarised): 15 min on 32 vCPUs (AMD EPYC).", "PBEsol DFPT permittivity and Born charges with their ground state (20 atoms, 7×7×7 k-mesh, further k-points of its own for the field's response, spin-polarised): 5.8 min on 16 vCPUs (AMD EPYC).", "Together these used 93 vCPU-hours."]}}